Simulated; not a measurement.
{"material": "amorphous B₂O₃ on 4H-SiC", "family": "amorphous insulators on GaN and silicon carbide", "design": {"channel": "4H-SiC", "host": "B", "guest": null, "share": 0.1, "nitrogen": 0}, "what": "one periodic stack of amorphous B₂O₃ and 4H-SiC(0001), with two interfaces", "formula": "B50C120H24O87Si120", "method": "Quenched from the melt with the learned potential PET-MAD, and partly relaxed in r²SCAN with the channel's inner planes held. The barriers use this stack's line-up, HSE06 edges for the channel, and dielectric-dependent PBE0 edges for the vibrating glass. The channel is two mirrored halves, whose backs are capped with hydrogen and face each other across a gap.", "check_against_measurements": {"summary": "Barriers for holes were compared with 18 photoemission values from three groups, mostly of simple oxides on GaN. A change of insulator within one group's values was 0.63 eV off, against 1.03 eV for predicting no change, but among the metal oxides alone it was hardly better than predicting no change. Barriers for electrons failed the same check (1.6 eV off, no better than no change), and oxynitrides, the interface's own dipole and the other properties are unchecked.", "properties": {"barrier for holes": {"bar": "missed, with an error in a change of 0.63 eV, where 0.5 was allowed and predicting no change gives 1.03", "least_change_taken_as_resolved": "0.65 eV"}}, "failed": {"barrier for electrons": "an error in a change of 1.63 eV, against a bar of 0.50 and 1.60 for predicting no change"}}, "known_limit": "Against 12 measured cases on GaN and SiC, ten of this method's conduction edges were within about 0.8 eV, as often high as low. MgO's was about 3 eV too low, and that of an oxide of Al and Ti 1.5 eV too high. So a change in the barrier for electrons between insulators was no better than predicting none.", "caveats": ["By our own rule, a cell is partly crystallised if its cations' strongest Bragg peak is over half a perfect crystal's. Glassy ones have 0.15 to 0.4 of it, and some lie between.", "The hybrid's gaps of these glasses can miss those of real films by about 2 eV either way. Silica's is 9.9 eV against a measured 8.9 (Afanas'ev and Stesmans, 2000), and MgO's barriers on GaN are 2.3 eV for holes and 0.1 for electrons, against a measured 1.2 and 2.8 (Supardan and colleagues, 2019)."], "quench_ps": 13.8, "partly_crystallised": false, "strongest_bragg_peak_of_the_cations": 0.17, "barriers_ev": {"electrons": 3.9, "holes": 3.347}, "r2scan_gap_at_one_k_point_ev": 3.133, "largest_force_left_ev_angstrom": 0.178, "structure_from_learned_potential": {"lattice_angstrom": [[9.228, 5.328, 0.0], [-9.228, 5.328, 0.0], [0.0, 0.0, 48.487]], "sites_fractional": [["Si", 0.9932, 0.4987, 0.5644], ["Si", 0.1688, 0.83, 0.5652], ["Si", 0.9988, 0.0053, 0.5656], ["Si", 0.1681, 0.3375, 0.5659], ["Si", 0.3299, 0.6682, 0.5649], ["Si", 0.3363, 0.1643, 0.5651], ["Si", 0.5004, 0.4988, 0.5651], ["Si", 0.6672, 0.8314, 0.5642], ["Si", 0.4989, 0.0052, 0.5656], ["Si", 0.6733, 0.3377, 0.5645], ["Si", 0.8296, 0.6724, 0.5654], ["Si", 0.8345, 0.1629, 0.565], ["C", 0.1626, 0.663, 0.5515], ["C", 0.3316, 0.9979, 0.5516], ["C", 0.1697, 0.17, 0.5535], ["C", 0.3345, 0.5027, 0.5529], ["C", 0.4999, 0.8364, 0.5537], ["C", 0.5019, 0.3325, 0.5526], ["C", 0.6634, 0.6651, 0.5511], ["C", 0.8323, 0.9983, 0.5511], ["C", 0.669, 0.1678, 0.5526], ["C", 0.8328, 0.5065, 0.5515], ["C", 0.0023, 0.8372, 0.554], ["C", 0.9992, 0.3333, 0.5526], ["Si", 0.1656, 0.6658, 0.513], ["Si", 0.3328, 0.9994, 0.513], ["Si", 0.1672, 0.1672, 0.5137], ["Si", 0.3334, 0.5005, 0.5135], ["Si", 0.5, 0.8342, 0.5137], ["Si", 0.5005, 0.3333, 0.5134], ["Si", 0.666, 0.6659, 0.5128], ["Si", 0.8331, 0.9996, 0.5128], ["Si", 0.667, 0.1666, 0.5134], ["Si", 0.8331, 0.5016, 0.5129], ["Si", 0.0005, 0.8341, 0.5139], ["Si", 1.0, 0.3333, 0.5134], ["C", 0.1667, 0.5, 0.5004], ["C", 0.3333, 0.8333, 0.5004], ["C", 0.1667, 1.0, 0.5004], ["C", 0.3333, 0.3333, 0.5004], ["C", 0.5, 0.6667, 0.5004], ["C", 0.5, 0.1667, 0.5004], ["C", 0.6667, 0.5, 0.5004], ["C", 0.8333, 0.8333, 0.5004], ["C", 0.6667, 1.0, 0.5004], ["C", 0.8333, 0.3333, 0.5004], ["C", 0.0, 0.6667, 0.5004], ["C", 0.0, 0.1667, 0.5004], ["Si", 0.1667, 0.5, 0.4613], ["Si", 0.3333, 0.8333, 0.4613], ["Si", 0.1667, 1.0, 0.4613], ["Si", 0.3333, 0.3333, 0.4613], ["Si", 0.5, 0.6667, 0.4613], ["Si", 0.5, 0.1667, 0.4613], ["Si", 0.6667, 0.5, 0.4613], ["Si", 0.8333, 0.8333, 0.4613], ["Si", 0.6667, 1.0, 0.4613], ["Si", 0.8333, 0.3333, 0.4613], ["Si", 0.0, 0.6667, 0.4613], ["Si", 0.0, 0.1667, 0.4613], ["C", 0.1667, 0.6667, 0.4483], ["C", 0.3333, 0.0, 0.4483], ["C", 0.1667, 0.1667, 0.4483], ["C", 0.3333, 0.5, 0.4483], ["C", 0.5, 0.8333, 0.4483], ["C", 0.5, 0.3333, 0.4483], ["C", 0.6667, 0.6667, 0.4483], ["C", 0.8333, 0.0, 0.4483], ["C", 0.6667, 0.1667, 0.4483], ["C", 0.8333, 0.5, 0.4483], ["C", 0.0, 0.8333, 0.4483], ["C", 0.0, 0.3333, 0.4483], ["Si", 0.1667, 0.6667, 0.4094], ["Si", 0.3333, 0.0, 0.4094], ["Si", 0.1667, 0.1667, 0.4094], ["Si", 0.3333, 0.5, 0.4094], ["Si", 0.5, 0.8333, 0.4094], ["Si", 0.5, 0.3333, 0.4094], ["Si", 0.6667, 0.6667, 0.4094], ["Si", 0.8333, 0.0, 0.4094], ["Si", 0.6667, 0.1667, 0.4094], ["Si", 0.8333, 0.5, 0.4094], ["Si", 0.0, 0.8333, 0.4094], ["Si", 0.0, 0.3333, 0.4094], ["C", 1.0, 0.5, 0.3965], ["C", 0.1667, 0.8333, 0.3965], ["C", 0.0, 0.0, 0.3965], ["C", 0.1667, 0.3333, 0.3965], ["C", 0.3333, 0.6667, 0.3965], ["C", 0.3333, 0.1667, 0.3965], ["C", 0.5, 0.5, 0.3965], ["C", 0.6667, 0.8333, 0.3965], ["C", 0.5, 1.0, 0.3965], ["C", 0.6667, 0.3333, 0.3965], ["C", 0.8333, 0.6667, 0.3965], ["C", 0.8333, 0.1667, 0.3965], ["Si", 1.0, 0.5, 0.3575], ["Si", 0.1667, 0.8333, 0.3575], ["Si", 0.0, 0.0, 0.3575], ["Si", 0.1667, 0.3333, 0.3575], ["Si", 0.3333, 0.6667, 0.3575], ["Si", 0.3333, 0.1667, 0.3575], ["Si", 0.5, 0.5, 0.3575], ["Si", 0.6667, 0.8333, 0.3575], ["Si", 0.5, 1.0, 0.3575], ["Si", 0.6667, 0.3333, 0.3575], ["Si", 0.8333, 0.6667, 0.3575], ["Si", 0.8333, 0.1667, 0.3575], ["C", 0.1667, 0.6667, 0.3445], ["C", 0.3333, 0.0, 0.3445], ["C", 0.1667, 0.1667, 0.3445], ["C", 0.3333, 0.5, 0.3445], ["C", 0.5, 0.8333, 0.3445], ["C", 0.5, 0.3333, 0.3445], ["C", 0.6667, 0.6667, 0.3445], ["C", 0.8333, 0.0, 0.3445], ["C", 0.6667, 0.1667, 0.3445], ["C", 0.8333, 0.5, 0.3445], ["C", 0.0, 0.8333, 0.3445], ["C", 0.0, 0.3333, 0.3445], ["H", 0.1667, 0.6667, 0.3224], ["H", 0.3333, 0.0, 0.3224], ["H", 0.1667, 0.1667, 0.3224], ["H", 0.3333, 0.5, 0.3224], ["H", 0.5, 0.8333, 0.3224], ["H", 0.5, 0.3333, 0.3224], ["H", 0.6667, 0.6667, 0.3224], ["H", 0.8333, 0.0, 0.3224], ["H", 0.6667, 0.1667, 0.3224], ["H", 0.8333, 0.5, 0.3224], ["H", 0.0, 0.8333, 0.3224], ["H", 0.0, 0.3333, 0.3224], ["Si", 0.9994, 0.503, 0.9999], ["Si", 0.1746, 0.8373, 0.9999], ["Si", 0.0018, 0.004, 0.0008], ["Si", 0.1654, 0.338, 0.9993], ["Si", 0.3394, 0.6718, 0.0005], ["Si", 0.3224, 0.1644, 0.9999], ["Si", 0.4995, 0.5002, 0.9986], ["Si", 0.6612, 0.834, 0.0006], ["Si", 0.496, 0.0023, 0.0021], ["Si", 0.6658, 0.3348, 0.9997], ["Si", 0.8335, 0.6697, 0.9997], ["Si", 0.8318, 0.1675, 0.9994], ["C", 0.1691, 0.6681, 0.0124], ["C", 0.3317, 0.0042, 0.0142], ["C", 0.1639, 0.172, 0.0138], ["C", 0.3343, 0.502, 0.0123], ["C", 0.4997, 0.8374, 0.0145], ["C", 0.4958, 0.3317, 0.0115], ["C", 0.6651, 0.6676, 0.0124], ["C", 0.8317, 0.9997, 0.0121], ["C", 0.6663, 0.1682, 0.0127], ["C", 0.8321, 0.502, 0.0127], ["C", 0.0038, 0.8354, 0.0121], ["C", 0.998, 0.3348, 0.0124], ["Si", 0.1671, 0.6669, 0.0517], ["Si", 0.3327, 0.0008, 0.0525], ["Si", 0.1664, 0.168, 0.0522], ["Si", 0.3336, 0.5001, 0.0516], ["Si", 0.4999, 0.8339, 0.0527], ["Si", 0.499, 0.3329, 0.0513], ["Si", 0.6661, 0.6665, 0.0516], ["Si", 0.833, 1.0, 0.0517], ["Si", 0.6669, 0.1672, 0.0519], ["Si", 0.8331, 0.5004, 0.0518], ["Si", 0.001, 0.8335, 0.0516], ["Si", 0.9997, 0.3334, 0.0516], ["C", 0.1667, 0.5, 0.0648], ["C", 0.3333, 0.8333, 0.0648], ["C", 0.1667, 1.0, 0.0648], ["C", 0.3333, 0.3333, 0.0648], ["C", 0.5, 0.6667, 0.0648], ["C", 0.5, 0.1667, 0.0648], ["C", 0.6667, 0.5, 0.0648], ["C", 0.8333, 0.8333, 0.0648], ["C", 0.6667, 1.0, 0.0648], ["C", 0.8333, 0.3333, 0.0648], ["C", 0.0, 0.6667, 0.0648], ["C", 0.0, 0.1667, 0.0648], ["Si", 0.1667, 0.5, 0.1039], ["Si", 0.3333, 0.8333, 0.1039], ["Si", 0.1667, 1.0, 0.1039], ["Si", 0.3333, 0.3333, 0.1039], ["Si", 0.5, 0.6667, 0.1039], ["Si", 0.5, 0.1667, 0.1039], ["Si", 0.6667, 0.5, 0.1039], ["Si", 0.8333, 0.8333, 0.1039], ["Si", 0.6667, 1.0, 0.1039], ["Si", 0.8333, 0.3333, 0.1039], ["Si", 0.0, 0.6667, 0.1039], ["Si", 0.0, 0.1667, 0.1039], ["C", 0.1667, 0.6667, 0.1169], ["C", 0.3333, 0.0, 0.1169], ["C", 0.1667, 0.1667, 0.1169], ["C", 0.3333, 0.5, 0.1169], ["C", 0.5, 0.8333, 0.1169], ["C", 0.5, 0.3333, 0.1169], ["C", 0.6667, 0.6667, 0.1169], ["C", 0.8333, 0.0, 0.1169], ["C", 0.6667, 0.1667, 0.1169], ["C", 0.8333, 0.5, 0.1169], ["C", 0.0, 0.8333, 0.1169], ["C", 0.0, 0.3333, 0.1169], ["Si", 0.1667, 0.6667, 0.1558], ["Si", 0.3333, 0.0, 0.1558], ["Si", 0.1667, 0.1667, 0.1558], ["Si", 0.3333, 0.5, 0.1558], ["Si", 0.5, 0.8333, 0.1558], ["Si", 0.5, 0.3333, 0.1558], ["Si", 0.6667, 0.6667, 0.1558], ["Si", 0.8333, 0.0, 0.1558], ["Si", 0.6667, 0.1667, 0.1558], ["Si", 0.8333, 0.5, 0.1558], ["Si", 0.0, 0.8333, 0.1558], ["Si", 0.0, 0.3333, 0.1558], ["C", 1.0, 0.5, 0.1687], ["C", 0.1667, 0.8333, 0.1687], ["C", 0.0, 0.0, 0.1687], ["C", 0.1667, 0.3333, 0.1687], ["C", 0.3333, 0.6667, 0.1687], ["C", 0.3333, 0.1667, 0.1687], ["C", 0.5, 0.5, 0.1687], ["C", 0.6667, 0.8333, 0.1687], ["C", 0.5, 1.0, 0.1687], ["C", 0.6667, 0.3333, 0.1687], ["C", 0.8333, 0.6667, 0.1687], ["C", 0.8333, 0.1667, 0.1687], ["Si", 1.0, 0.5, 0.2077], ["Si", 0.1667, 0.8333, 0.2077], ["Si", 0.0, 0.0, 0.2077], ["Si", 0.1667, 0.3333, 0.2077], ["Si", 0.3333, 0.6667, 0.2077], ["Si", 0.3333, 0.1667, 0.2077], ["Si", 0.5, 0.5, 0.2077], ["Si", 0.6667, 0.8333, 0.2077], ["Si", 0.5, 1.0, 0.2077], ["Si", 0.6667, 0.3333, 0.2077], ["Si", 0.8333, 0.6667, 0.2077], ["Si", 0.8333, 0.1667, 0.2077], ["C", 0.1667, 0.6667, 0.2207], ["C", 0.3333, 0.0, 0.2207], ["C", 0.1667, 0.1667, 0.2207], ["C", 0.3333, 0.5, 0.2207], ["C", 0.5, 0.8333, 0.2207], ["C", 0.5, 0.3333, 0.2207], ["C", 0.6667, 0.6667, 0.2207], ["C", 0.8333, 0.0, 0.2207], ["C", 0.6667, 0.1667, 0.2207], ["C", 0.8333, 0.5, 0.2207], ["C", 0.0, 0.8333, 0.2207], ["C", 0.0, 0.3333, 0.2207], ["H", 0.1667, 0.6667, 0.2428], ["H", 0.3333, 0.0, 0.2428], ["H", 0.1667, 0.1667, 0.2428], ["H", 0.3333, 0.5, 0.2428], ["H", 0.5, 0.8333, 0.2428], ["H", 0.5, 0.3333, 0.2428], ["H", 0.6667, 0.6667, 0.2428], ["H", 0.8333, 0.0, 0.2428], ["H", 0.6667, 0.1667, 0.2428], ["H", 0.8333, 0.5, 0.2428], ["H", 0.0, 0.8333, 0.2428], ["H", 0.0, 0.3333, 0.2428], ["O", 0.1413, 0.0134, 0.9268], ["O", 0.3134, 0.6862, 0.751], ["O", 0.9893, 0.873, 0.6894], ["O", 0.4482, 0.4323, 0.7024], ["B", 0.9738, 0.1708, 0.9053], ["O", 0.462, 0.1313, 0.6399], ["B", 0.8144, 0.0423, 0.6634], ["O", 0.0001, 0.5119, 0.9667], ["O", 0.844, 0.1073, 0.9187], ["O", 0.8126, 0.6884, 0.5989], ["B", 0.4909, 0.5757, 0.6992], ["O", 0.5576, 0.9056, 0.8622], ["O", 0.4181, 0.1123, 0.8868], ["O", 0.7029, 0.3484, 0.5978], ["B", 0.0321, 0.6749, 0.8978], ["B", 0.2938, 0.5685, 0.8274], ["B", 0.1347, 0.8423, 0.7445], ["O", 0.8497, 0.4628, 0.7411], ["B", 0.5021, 0.7692, 0.9533], ["O", 0.3085, 0.6723, 0.5986], ["O", 0.9602, 0.2615, 0.7204], ["O", 0.6337, 0.8266, 0.9669], ["B", 0.4665, 0.4707, 0.8239], ["O", 0.8779, 0.6437, 0.6684], ["O", 0.4989, 0.2275, 0.9305], ["B", 0.8317, 0.4313, 0.6117], ["O", 0.2778, 0.8923, 0.7495], ["B", 0.5318, 0.5411, 0.9382], ["O", 0.462, 0.1709, 0.7945], ["O", 0.5036, 0.9278, 0.76], ["O", 0.8337, 0.6737, 0.9665], ["O", 0.4972, 0.4964, 0.9651], ["B", 0.4497, 0.6621, 0.9082], ["O", 0.001, 0.2925, 0.8377], ["O", 0.1906, 0.6883, 0.6386], ["O", 0.3416, 0.4295, 0.6361], ["O", 0.7528, 0.2743, 0.707], ["B", 0.674, 0.7697, 0.6633], ["O", 0.0061, 0.5891, 0.8754], ["O", 0.7054, 0.208, 0.93], ["O", 0.8333, 0.1651, 0.9659], ["B", 0.8513, 0.23, 0.7021], ["B", 0.6228, 0.0299, 0.8467], ["O", 0.1532, 0.5355, 0.824], ["O", 0.6184, 0.3824, 0.722], ["B", 0.1257, 0.349, 0.939], ["O", 0.1304, 0.4374, 0.641], ["O", 0.3569, 0.1569, 0.5987], ["O", 0.2134, 0.8534, 0.9663], ["O", 0.4762, 0.9962, 0.9683], ["B", 0.9008, 0.5378, 0.8554], ["B", 0.5228, 0.3582, 0.7012], ["B", 0.9086, 0.1905, 0.8561], ["O", 0.3431, 0.2652, 0.7676], ["O", 0.5521, 0.5239, 0.8468], ["O", 0.8986, 0.8138, 0.9257], ["O", 0.4171, 0.6676, 0.8815], ["B", 0.437, 0.1057, 0.6126], ["B", 0.0419, 0.5305, 0.9398], ["O", 0.9651, 0.4924, 0.5981], ["O", 0.6795, 0.8196, 0.5977], ["O", 0.8368, 0.1599, 0.6778], ["O", 0.9791, 0.165, 0.8775], ["B", 0.4357, 0.283, 0.7886], ["B", 0.0367, 0.9648, 0.712], ["B", 0.4581, 0.4316, 0.624], ["B", 0.4554, 0.763, 0.8596], ["B", 0.6433, 0.4834, 0.8587], ["O", 0.3395, 0.4733, 0.8213], ["O", 0.0994, 0.2407, 0.921], ["O", 0.0987, 0.9396, 0.7342], ["B", 0.802, 0.6986, 0.9405], ["O", 0.1673, 0.3459, 0.9657], ["O", 0.9837, 0.023, 0.5989], ["O", 0.1023, 0.456, 0.9287], ["O", 0.9082, 0.454, 0.8351], ["O", 0.8641, 0.6595, 0.7163], ["B", 0.4261, 0.1036, 0.9145], ["O", 0.037, 0.7011, 0.751], ["O", 0.4418, 0.1938, 0.8417], ["O", 0.0208, 0.5296, 0.6703], ["O", 0.5882, 0.3615, 0.8755], ["O", 0.7219, 0.7384, 0.6395], ["O", 0.43, 0.6387, 0.7149], ["B", 0.0479, 0.2029, 0.7243], ["B", 0.2894, 0.3431, 0.7549], ["B", 0.2291, 0.7251, 0.6119], ["O", 0.2805, 0.137, 0.9666], ["O", 0.8248, 0.4511, 0.6388], ["O", 0.5893, 0.6518, 0.6792], ["B", 0.2172, 0.4096, 0.6247], ["O", 0.1856, 0.8125, 0.5987], ["B", 0.4833, 0.2246, 0.8687], ["O", 0.7123, 0.9059, 0.6721], ["O", 0.8932, 0.0591, 0.64], ["O", 0.7893, 0.5673, 0.8561], ["O", 0.3703, 0.6924, 0.9669], ["B", 0.9157, 0.6081, 0.7367], ["O", 0.3589, 0.9683, 0.9263], ["O", 0.3909, 0.7092, 0.8349], ["O", 0.4284, 0.5337, 0.9201], ["O", 0.505, 0.4968, 0.5986], ["O", 0.1612, 0.2677, 0.7415], ["O", 0.0732, 0.818, 0.8957], ["O", 0.6707, 0.609, 0.9285], ["B", 0.7393, 0.7492, 0.6122], ["B", 0.3658, 0.6018, 0.7404], ["B", 0.3469, 0.9394, 0.9536], ["O", 0.4888, 0.026, 0.5991], ["B", 0.4928, 0.2573, 0.6534], ["O", 0.1698, 0.3446, 0.5994], ["B", 0.9083, 0.5428, 0.6595], ["O", 0.5027, 0.7814, 0.9253], ["O", 0.0174, 0.0809, 0.7096], ["O", 0.8448, 0.1475, 0.5986], ["B", 0.7937, 0.1587, 0.9388], ["B", 0.3603, 0.83, 0.7532], ["O", 0.6715, 0.3382, 0.9664], ["O", 0.495, 0.2565, 0.6813], ["B", 0.1204, 0.5515, 0.65], ["O", 0.7191, 0.9077, 0.7756], ["B", 0.1467, 0.0591, 0.9533], ["B", 0.6244, 0.2572, 0.9429], ["B", 0.0382, 0.8818, 0.9167], ["B", 0.9059, 0.0772, 0.6126], ["B", 0.74, 0.3699, 0.7235], ["B", 0.0215, 0.4261, 0.8319], ["O", 0.5057, 0.4079, 0.8037], ["O", 0.7633, 0.1276, 0.8532], ["O", 0.3582, 0.4912, 0.7557], ["O", 0.5536, 0.0607, 0.826], ["O", 0.0195, 0.0151, 0.9673], ["B", 0.489, 0.1418, 0.8207], ["O", 0.5303, 0.3797, 0.6382], ["B", 0.6133, 0.9151, 0.7684], ["B", 0.9153, 0.7268, 0.6916], ["O", 0.0153, 0.62, 0.9242]]}, "structure_after_r2scan": {"lattice_angstrom": [[9.228, 5.328, 0.0], [-9.228, 5.328, 0.0], [0.0, 0.0, 48.487]], "sites_fractional": [["Si", 0.994, 0.4976, 0.5645], ["Si", 0.1693, 0.8293, 0.565], ["Si", 0.9991, 0.0032, 0.5655], ["Si", 0.168, 0.3357, 0.5659], ["Si", 0.3303, 0.667, 0.565], ["Si", 0.3366, 0.1629, 0.565], ["Si", 0.5005, 0.4964, 0.5655], ["Si", 0.6679, 0.8286, 0.5648], ["Si", 0.4992, 0.0033, 0.5652], ["Si", 0.6741, 0.3365, 0.5648], ["Si", 0.8308, 0.6698, 0.5648], ["Si", 0.8344, 0.1607, 0.5652], ["C", 0.1631, 0.6619, 0.5515], ["C", 0.3319, 0.9968, 0.5513], ["C", 0.1698, 0.1684, 0.5535], ["C", 0.3349, 0.5013, 0.5531], ["C", 0.501, 0.8346, 0.5538], ["C", 0.5024, 0.3313, 0.5527], ["C", 0.6632, 0.6627, 0.5513], ["C", 0.8319, 0.9961, 0.5512], ["C", 0.6695, 0.1666, 0.5527], ["C", 0.8334, 0.5045, 0.5513], ["C", 0.0028, 0.8357, 0.5538], ["C", 0.9992, 0.3318, 0.5528], ["Si", 0.1655, 0.6654, 0.513], ["Si", 0.3328, 0.9993, 0.513], ["Si", 0.1673, 0.1669, 0.5138], ["Si", 0.3336, 0.5003, 0.5137], ["Si", 0.5004, 0.8338, 0.5138], ["Si", 0.5007, 0.3331, 0.5135], ["Si", 0.6657, 0.6655, 0.513], ["Si", 0.8328, 0.9991, 0.513], ["Si", 0.6673, 0.1665, 0.5135], ["Si", 0.8331, 0.5011, 0.5129], ["Si", 0.0007, 0.834, 0.5138], ["Si", 0.9998, 0.333, 0.5136], ["C", 0.1667, 0.5, 0.5004], ["C", 0.3333, 0.8333, 0.5004], ["C", 0.1667, 1.0, 0.5004], ["C", 0.3333, 0.3333, 0.5004], ["C", 0.5, 0.6667, 0.5004], ["C", 0.5, 0.1667, 0.5004], ["C", 0.6667, 0.5, 0.5004], ["C", 0.8333, 0.8333, 0.5004], ["C", 0.6667, 1.0, 0.5004], ["C", 0.8333, 0.3333, 0.5004], ["C", 0.0, 0.6667, 0.5004], ["C", 0.0, 0.1667, 0.5004], ["Si", 0.1667, 0.5, 0.4613], ["Si", 0.3333, 0.8333, 0.4613], ["Si", 0.1667, 1.0, 0.4613], ["Si", 0.3333, 0.3333, 0.4613], ["Si", 0.5, 0.6667, 0.4613], ["Si", 0.5, 0.1667, 0.4613], ["Si", 0.6667, 0.5, 0.4613], ["Si", 0.8333, 0.8333, 0.4613], ["Si", 0.6667, 1.0, 0.4613], ["Si", 0.8333, 0.3333, 0.4613], ["Si", 0.0, 0.6667, 0.4613], ["Si", 0.0, 0.1667, 0.4613], ["C", 0.1667, 0.6667, 0.4483], ["C", 0.3333, 0.0, 0.4483], ["C", 0.1667, 0.1667, 0.4483], ["C", 0.3333, 0.5, 0.4483], ["C", 0.5, 0.8333, 0.4483], ["C", 0.5, 0.3333, 0.4483], ["C", 0.6667, 0.6667, 0.4483], ["C", 0.8333, 0.0, 0.4483], ["C", 0.6667, 0.1667, 0.4483], ["C", 0.8333, 0.5, 0.4483], ["C", 0.0, 0.8333, 0.4483], ["C", 0.0, 0.3333, 0.4483], ["Si", 0.1667, 0.6667, 0.4094], ["Si", 0.3333, 0.0, 0.4094], ["Si", 0.1667, 0.1667, 0.4094], ["Si", 0.3333, 0.5, 0.4094], ["Si", 0.5, 0.8333, 0.4094], ["Si", 0.5, 0.3333, 0.4094], ["Si", 0.6667, 0.6667, 0.4094], ["Si", 0.8333, 0.0, 0.4094], ["Si", 0.6667, 0.1667, 0.4094], ["Si", 0.8333, 0.5, 0.4094], ["Si", 0.0, 0.8333, 0.4094], ["Si", 0.0, 0.3333, 0.4094], ["C", 1.0, 0.5, 0.3965], ["C", 0.1667, 0.8333, 0.3965], ["C", 0.0, 0.0, 0.3965], ["C", 0.1667, 0.3333, 0.3965], ["C", 0.3333, 0.6667, 0.3965], ["C", 0.3333, 0.1667, 0.3965], ["C", 0.5, 0.5, 0.3965], ["C", 0.6667, 0.8333, 0.3965], ["C", 0.5, 1.0, 0.3965], ["C", 0.6667, 0.3333, 0.3965], ["C", 0.8333, 0.6667, 0.3965], ["C", 0.8333, 0.1667, 0.3965], ["Si", 1.0, 0.5, 0.3575], ["Si", 0.1667, 0.8333, 0.3575], ["Si", 0.0, 0.0, 0.3575], ["Si", 0.1667, 0.3333, 0.3575], ["Si", 0.3333, 0.6667, 0.3575], ["Si", 0.3333, 0.1667, 0.3575], ["Si", 0.5, 0.5, 0.3575], ["Si", 0.6667, 0.8333, 0.3575], ["Si", 0.5, 1.0, 0.3575], ["Si", 0.6667, 0.3333, 0.3575], ["Si", 0.8333, 0.6667, 0.3575], ["Si", 0.8333, 0.1667, 0.3575], ["C", 0.1667, 0.6667, 0.3445], ["C", 0.3333, 0.0, 0.3445], ["C", 0.1667, 0.1667, 0.3445], ["C", 0.3333, 0.5, 0.3445], ["C", 0.5, 0.8333, 0.3445], ["C", 0.5, 0.3333, 0.3445], ["C", 0.6667, 0.6667, 0.3445], ["C", 0.8333, 0.0, 0.3445], ["C", 0.6667, 0.1667, 0.3445], ["C", 0.8333, 0.5, 0.3445], ["C", 0.0, 0.8333, 0.3445], ["C", 0.0, 0.3333, 0.3445], ["H", 0.1667, 0.6667, 0.3224], ["H", 0.3333, 0.0, 0.3224], ["H", 0.1667, 0.1667, 0.3224], ["H", 0.3333, 0.5, 0.3224], ["H", 0.5, 0.8333, 0.3224], ["H", 0.5, 0.3333, 0.3224], ["H", 0.6667, 0.6667, 0.3224], ["H", 0.8333, 0.0, 0.3224], ["H", 0.6667, 0.1667, 0.3224], ["H", 0.8333, 0.5, 0.3224], ["H", 0.0, 0.8333, 0.3224], ["H", 0.0, 0.3333, 0.3224], ["Si", 0.9996, 0.5006, 0.9998], ["Si", 0.1739, 0.8351, 0.0003], ["Si", 0.0024, 0.0024, 0.0006], ["Si", 0.1665, 0.3366, 0.9998], ["Si", 0.3394, 0.6698, 0.0004], ["Si", 0.3233, 0.1627, 0.0001], ["Si", 0.5006, 0.4981, 0.9992], ["Si", 0.6615, 0.8321, 0.0006], ["Si", 0.4963, 0.0003, 0.0022], ["Si", 0.6649, 0.3317, 0.9992], ["Si", 0.8343, 0.6684, 0.9997], ["Si", 0.8333, 0.1663, 0.9997], ["C", 0.1688, 0.6658, 0.0124], ["C", 0.3322, 0.0027, 0.0144], ["C", 0.1644, 0.1704, 0.0138], ["C", 0.3354, 0.5009, 0.0124], ["C", 0.4999, 0.8358, 0.0145], ["C", 0.4965, 0.3298, 0.0117], ["C", 0.6662, 0.6666, 0.0124], ["C", 0.8321, 0.9982, 0.0121], ["C", 0.6668, 0.1667, 0.0125], ["C", 0.8318, 0.4998, 0.0122], ["C", 0.0035, 0.834, 0.0123], ["C", 0.9988, 0.3337, 0.0126], ["Si", 0.1672, 0.6664, 0.0517], ["Si", 0.3328, 0.0006, 0.0525], ["Si", 0.1664, 0.1676, 0.0522], ["Si", 0.3338, 0.5, 0.0516], ["Si", 0.4999, 0.8335, 0.0526], ["Si", 0.4989, 0.3323, 0.0514], ["Si", 0.6664, 0.6664, 0.0516], ["Si", 0.833, 0.9995, 0.0516], ["Si", 0.6669, 0.1669, 0.0518], ["Si", 0.8328, 0.4997, 0.0515], ["Si", 0.001, 0.8333, 0.0516], ["Si", 0.9998, 0.3332, 0.0517], ["C", 0.1667, 0.5, 0.0648], ["C", 0.3333, 0.8333, 0.0648], ["C", 0.1667, 1.0, 0.0648], ["C", 0.3333, 0.3333, 0.0648], ["C", 0.5, 0.6667, 0.0648], ["C", 0.5, 0.1667, 0.0648], ["C", 0.6667, 0.5, 0.0648], ["C", 0.8333, 0.8333, 0.0648], ["C", 0.6667, 1.0, 0.0648], ["C", 0.8333, 0.3333, 0.0648], ["C", 0.0, 0.6667, 0.0648], ["C", 0.0, 0.1667, 0.0648], ["Si", 0.1667, 0.5, 0.1039], ["Si", 0.3333, 0.8333, 0.1039], ["Si", 0.1667, 1.0, 0.1039], ["Si", 0.3333, 0.3333, 0.1039], ["Si", 0.5, 0.6667, 0.1039], ["Si", 0.5, 0.1667, 0.1039], ["Si", 0.6667, 0.5, 0.1039], ["Si", 0.8333, 0.8333, 0.1039], ["Si", 0.6667, 1.0, 0.1039], ["Si", 0.8333, 0.3333, 0.1039], ["Si", 0.0, 0.6667, 0.1039], ["Si", 0.0, 0.1667, 0.1039], ["C", 0.1667, 0.6667, 0.1169], ["C", 0.3333, 0.0, 0.1169], ["C", 0.1667, 0.1667, 0.1169], ["C", 0.3333, 0.5, 0.1169], ["C", 0.5, 0.8333, 0.1169], ["C", 0.5, 0.3333, 0.1169], ["C", 0.6667, 0.6667, 0.1169], ["C", 0.8333, 0.0, 0.1169], ["C", 0.6667, 0.1667, 0.1169], ["C", 0.8333, 0.5, 0.1169], ["C", 0.0, 0.8333, 0.1169], ["C", 0.0, 0.3333, 0.1169], ["Si", 0.1667, 0.6667, 0.1558], ["Si", 0.3333, 0.0, 0.1558], ["Si", 0.1667, 0.1667, 0.1558], ["Si", 0.3333, 0.5, 0.1558], ["Si", 0.5, 0.8333, 0.1558], ["Si", 0.5, 0.3333, 0.1558], ["Si", 0.6667, 0.6667, 0.1558], ["Si", 0.8333, 0.0, 0.1558], ["Si", 0.6667, 0.1667, 0.1558], ["Si", 0.8333, 0.5, 0.1558], ["Si", 0.0, 0.8333, 0.1558], ["Si", 0.0, 0.3333, 0.1558], ["C", 1.0, 0.5, 0.1687], ["C", 0.1667, 0.8333, 0.1687], ["C", 0.0, 0.0, 0.1687], ["C", 0.1667, 0.3333, 0.1687], ["C", 0.3333, 0.6667, 0.1687], ["C", 0.3333, 0.1667, 0.1687], ["C", 0.5, 0.5, 0.1687], ["C", 0.6667, 0.8333, 0.1687], ["C", 0.5, 1.0, 0.1687], ["C", 0.6667, 0.3333, 0.1687], ["C", 0.8333, 0.6667, 0.1687], ["C", 0.8333, 0.1667, 0.1687], ["Si", 1.0, 0.5, 0.2077], ["Si", 0.1667, 0.8333, 0.2077], ["Si", 0.0, 0.0, 0.2077], ["Si", 0.1667, 0.3333, 0.2077], ["Si", 0.3333, 0.6667, 0.2077], ["Si", 0.3333, 0.1667, 0.2077], ["Si", 0.5, 0.5, 0.2077], ["Si", 0.6667, 0.8333, 0.2077], ["Si", 0.5, 1.0, 0.2077], ["Si", 0.6667, 0.3333, 0.2077], ["Si", 0.8333, 0.6667, 0.2077], ["Si", 0.8333, 0.1667, 0.2077], ["C", 0.1667, 0.6667, 0.2207], ["C", 0.3333, 0.0, 0.2207], ["C", 0.1667, 0.1667, 0.2207], ["C", 0.3333, 0.5, 0.2207], ["C", 0.5, 0.8333, 0.2207], ["C", 0.5, 0.3333, 0.2207], ["C", 0.6667, 0.6667, 0.2207], ["C", 0.8333, 0.0, 0.2207], ["C", 0.6667, 0.1667, 0.2207], ["C", 0.8333, 0.5, 0.2207], ["C", 0.0, 0.8333, 0.2207], ["C", 0.0, 0.3333, 0.2207], ["H", 0.1667, 0.6667, 0.2428], ["H", 0.3333, 0.0, 0.2428], ["H", 0.1667, 0.1667, 0.2428], ["H", 0.3333, 0.5, 0.2428], ["H", 0.5, 0.8333, 0.2428], ["H", 0.5, 0.3333, 0.2428], ["H", 0.6667, 0.6667, 0.2428], ["H", 0.8333, 0.0, 0.2428], ["H", 0.6667, 0.1667, 0.2428], ["H", 0.8333, 0.5, 0.2428], ["H", 0.0, 0.8333, 0.2428], ["H", 0.0, 0.3333, 0.2428], ["O", 0.1448, 0.0085, 0.9269], ["O", 0.3854, 0.6361, 0.7637], ["O", 0.0046, 0.8118, 0.6994], ["O", 0.5173, 0.417, 0.7065], ["B", 0.9896, 0.1491, 0.9078], ["O", 0.4684, 0.1294, 0.6392], ["B", 0.8445, 0.0173, 0.6666], ["O", 0.9998, 0.505, 0.9666], ["O", 0.859, 0.1111, 0.9193], ["O", 0.8155, 0.6819, 0.5983], ["B", 0.5308, 0.5493, 0.7028], ["O", 0.641, 0.8847, 0.8581], ["O", 0.4344, 0.0758, 0.8854], ["O", 0.7063, 0.3505, 0.5982], ["B", 0.0627, 0.6811, 0.8983], ["B", 0.3677, 0.5375, 0.8289], ["B", 0.1852, 0.7708, 0.7493], ["O", 0.892, 0.3966, 0.7424], ["B", 0.502, 0.7642, 0.9531], ["O", 0.3093, 0.6719, 0.5986], ["O", 0.9764, 0.1789, 0.7321], ["O", 0.633, 0.8226, 0.9668], ["B", 0.513, 0.4136, 0.8242], ["O", 0.842, 0.5816, 0.6804], ["O", 0.4997, 0.21, 0.9282], ["B", 0.8351, 0.4359, 0.6121], ["O", 0.3285, 0.8256, 0.7555], ["B", 0.5367, 0.5349, 0.939], ["O", 0.5174, 0.113, 0.7914], ["O", 0.5671, 0.8843, 0.7605], ["O", 0.8391, 0.6739, 0.9665], ["O", 0.502, 0.4911, 0.9657], ["B", 0.4691, 0.6582, 0.9079], ["O", 0.0944, 0.274, 0.8486], ["O", 0.1933, 0.6914, 0.6385], ["O", 0.3385, 0.418, 0.636], ["O", 0.7729, 0.1874, 0.7144], ["B", 0.6865, 0.745, 0.6648], ["O", 0.0707, 0.6028, 0.8769], ["O", 0.7117, 0.2025, 0.9301], ["O", 0.8405, 0.1643, 0.9663], ["B", 0.8857, 0.1605, 0.711], ["B", 0.7111, 0.994, 0.8393], ["O", 0.2304, 0.5145, 0.832], ["O", 0.6593, 0.326, 0.7242], ["B", 0.1331, 0.3472, 0.9396], ["O", 0.1348, 0.4412, 0.6404], ["O", 0.3569, 0.1542, 0.5987], ["O", 0.212, 0.8497, 0.9669], ["O", 0.4757, 0.9923, 0.9684], ["B", 0.9647, 0.513, 0.859], ["B", 0.5844, 0.3374, 0.7025], ["B", 0.9761, 0.1477, 0.8575], ["O", 0.3771, 0.1996, 0.7694], ["O", 0.6044, 0.471, 0.8463], ["O", 0.9036, 0.806, 0.9248], ["O", 0.4648, 0.6653, 0.8803], ["B", 0.4371, 0.1021, 0.6121], ["B", 0.0484, 0.5278, 0.9401], ["O", 0.9674, 0.4941, 0.5983], ["O", 0.6817, 0.8122, 0.5983], ["O", 0.9084, 0.1259, 0.685], ["O", 0.9883, 0.0934, 0.8824], ["B", 0.4769, 0.2166, 0.7888], ["B", 0.0757, 0.9024, 0.7217], ["B", 0.458, 0.4241, 0.6245], ["B", 0.5284, 0.7456, 0.8569], ["B", 0.6956, 0.4263, 0.8567], ["O", 0.3945, 0.4303, 0.8212], ["O", 0.1151, 0.2403, 0.9217], ["O", 0.149, 0.8705, 0.7407], ["B", 0.8074, 0.6941, 0.9403], ["O", 0.1722, 0.3464, 0.9663], ["O", 0.983, 0.0184, 0.5988], ["O", 0.1051, 0.4499, 0.9289], ["O", 0.9832, 0.4173, 0.8435], ["O", 0.8875, 0.608, 0.7285], ["B", 0.432, 0.082, 0.9131], ["O", 0.0905, 0.6256, 0.7525], ["O", 0.4932, 0.0983, 0.8395], ["O", 0.0271, 0.5319, 0.6702], ["O", 0.6418, 0.2938, 0.8692], ["O", 0.723, 0.7183, 0.6393], ["O", 0.4761, 0.6029, 0.7223], ["B", 0.0868, 0.1481, 0.7344], ["B", 0.3396, 0.2958, 0.7591], ["B", 0.2309, 0.7263, 0.6116], ["O", 0.2834, 0.1343, 0.9667], ["O", 0.8278, 0.4592, 0.6392], ["O", 0.5925, 0.6275, 0.6796], ["B", 0.2171, 0.4056, 0.6245], ["O", 0.1873, 0.8132, 0.5985], ["B", 0.5246, 0.1589, 0.8649], ["O", 0.7449, 0.8809, 0.6757], ["O", 0.8841, 0.0466, 0.6397], ["O", 0.8403, 0.5207, 0.8573], ["O", 0.3702, 0.6898, 0.9667], ["B", 0.9544, 0.5431, 0.7416], ["O", 0.3558, 0.9518, 0.9266], ["O", 0.4808, 0.6778, 0.8322], ["O", 0.4338, 0.528, 0.921], ["O", 0.5063, 0.491, 0.5991], ["O", 0.2082, 0.2503, 0.7472], ["O", 0.0841, 0.8169, 0.8954], ["O", 0.6751, 0.6019, 0.9289], ["B", 0.7396, 0.7377, 0.6121], ["B", 0.4289, 0.5557, 0.7487], ["B", 0.3453, 0.9318, 0.9542], ["O", 0.4885, 0.0226, 0.5986], ["B", 0.5202, 0.2589, 0.6528], ["O", 0.1682, 0.3414, 0.5993], ["B", 0.9003, 0.5258, 0.6628], ["O", 0.5052, 0.7744, 0.925], ["O", 0.0716, 0.0267, 0.7222], ["O", 0.8433, 0.1417, 0.5988], ["B", 0.8041, 0.1591, 0.9392], ["B", 0.4219, 0.7771, 0.7596], ["O", 0.663, 0.3277, 0.9657], ["O", 0.568, 0.2616, 0.6789], ["B", 0.1239, 0.5544, 0.6494], ["O", 0.8014, 0.8858, 0.7693], ["B", 0.15, 0.0554, 0.9533], ["B", 0.6237, 0.2462, 0.9421], ["B", 0.0439, 0.8772, 0.9162], ["B", 0.9019, 0.0685, 0.6125], ["B", 0.7725, 0.3009, 0.7271], ["B", 0.1033, 0.4009, 0.841], ["O", 0.5417, 0.3328, 0.8063], ["O", 0.8567, 0.0865, 0.8412], ["O", 0.4317, 0.4416, 0.7606], ["O", 0.6409, 0.0193, 0.818], ["O", 0.0223, 0.0131, 0.9671], ["B", 0.5537, 0.0789, 0.8162], ["O", 0.532, 0.3774, 0.6397], ["B", 0.6871, 0.8835, 0.7655], ["B", 0.9144, 0.668, 0.7029], ["O", 0.0315, 0.6247, 0.9248]]}, "definitions": "The barrier for holes is the channel's valence edge less the insulator's, and that for electrons is the insulator's conduction edge less the channel's. By our own rule, the glass's valence edge passes over one filled level for every 20 anions, which in oxides usually puts it 0.2 to 0.7 eV under the highest, and with nitrogen can put it further. Its conduction edge passes over up to as many empty levels that are spread over fewer than ten atoms.", "run_times": ["r²SCAN and HSE06 on the channel's crystal (8 atoms): 8 s on 16 vCPUs (Intel Xeon).", "melt, quench and vibrations of the glass with PET-MAD, 6 runs (130 atoms): 1,594 to 1,760 s each on 4 vCPUs (Intel Xeon).", "r²SCAN relaxation of the glass in the DFT code, 6 runs (130 atoms): 505 to 1,236 s each on 16 vCPUs (AMD EPYC, Intel Xeon).", "levels of the glass in the DFT code, once with HSE06 and twice with dielectric-dependent PBE0, 6 runs (130 atoms): 222 to 370 s each on 16 vCPUs (AMD EPYC, Intel Xeon).", "melt and quench of the insulator on the channel with PET-MAD, 10 runs (305 atoms): 872 to 2,175 s each on 16 vCPUs (AMD EPYC, Intel Xeon).", "r²SCAN relaxation of the stack in the DFT code, 10 runs (401 atoms): 221 to 956 s each on 16 vCPUs (AMD EPYC, Intel Xeon)."]}